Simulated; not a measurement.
{"formula": "C30H26N8NiO4S6", "space_group": "P-1", "property": "Bader charges", "method": {"name": "r²SCAN+rVV10, with Bader's analysis of the density", "program": "our DFT code", "known_error": "In our tests on over 100 crystals, our DFT code's and VASP's mean charges of an element differed by 0.01 e in the median, and by about 0.3 e at most, in perchlorates, where our DFT code's match a calculation with all the electrons."}, "notes": ["Sites are numbered by element in the order of the structure's list, and are given only where an element's atoms differ by 0.05 e or more.", "A Bader charge is not an oxidation state: in a salt it's usually smaller, and in an alloy it also counts how the atoms share the space.", "Our own script averages the atoms' charges, and gives any maximum of the density on a bond between two like atoms of a non-metal or metalloid to those atoms."], "caution": "The crystal's structure or ground state is in some doubt; see the notes after the results.", "structure": {"cell": {"a": 7.718, "b": 10.849, "c": 10.705, "alpha": 72.31, "beta": 74.02, "gamma": 74.08}, "sites": [["Ni", "1a", 0, 0, 0], ["C", "2i", 0.0683, 0.2659, 0.8095], ["C", "2i", 0.0799, 0.2856, 0.2016], ["C", "2i", 0.119, 0.0399, 0.2788], ["C", "2i", 0.1457, 0.1563, 0.2938], ["C", "2i", 0.1721, 0.9195, 0.3656], ["C", "2i", 0.2285, 0.1724, 0.7643], ["C", "2i", 0.2246, 0.4546, 0.0295], ["C", "2i", 0.2273, 0.1518, 0.3967], ["C", "2i", 0.2515, 0.9183, 0.4676], ["C", "2i", 0.2805, 0.0323, 0.485], ["C", "2i", 0.3455, 0.4971, 0.9128], ["C", "2i", 0.3394, 0.2342, 0.0168], ["C", "2i", 0.396, 0.5495, 0.2793], ["C", "2i", 0.4631, 0.2726, 0.9001], ["C", "2i", 0.4691, 0.4061, 0.8446], ["O", "2i", 0.2593, 0.6946, 0.554], ["O", "2i", 0.3771, 0.7917, 0.6499], ["N", "2i", 0.0642, 0.3889, 0.7365], ["N", "2i", 0.2231, 0.3247, 0.0801], ["N", "2i", 0.3003, 0.793, 0.5632], ["N", "2i", 0.3405, 0.2266, 0.6558], ["H", "2i", 0.0357, 0.7204, 0.8351], ["H", "2i", 0.0374, 0.3664, 0.2513], ["H", "2i", 0.0527, 0.0434, 0.1999], ["H", "2i", 0.1271, 0.5206, 0.0868], ["H", "2i", 0.1492, 0.829, 0.3562], ["H", "2i", 0.2465, 0.242, 0.4101], ["H", "2i", 0.2663, 0.5526, 0.2539], ["H", "2i", 0.3387, 0.027, 0.568], ["H", "2i", 0.3436, 0.6021, 0.8751], ["H", "2i", 0.3301, 0.132, 0.0617], ["H", "2i", 0.3632, 0.6138, 0.3471], ["H", "2i", 0.4487, 0.4482, 0.3309], ["H", "2i", 0.4454, 0.803, 0.1477], ["S", "2i", 0.0977, 0.7868, 0.0527], ["S", "2i", 0.2507, 0.3858, 0.6157], ["S", "2i", 0.2614, 0.0082, 0.8528]], "relaxed_in": "r²SCAN+rVV10", "starting_structure": "a measured one from the Crystallography Open Database"}, "values": {"mean_charges_e": {"Ni": 0.54, "C": 0.15, "O": -0.5, "N": -0.91, "H": 0.1, "S": 0.28}, "charges_of_unlike_sites_e": {"C1": 0.4, "C2": 0.28, "C3": -0.04, "C4": -0.02, "C5": 0.01, "C6": 0.41, "C7": 0.43, "C8": 0.0, "C9": 0.23, "C10": 0.02, "C11": 0.02, "C12": 0.46, "C13": -0.03, "C14": 0.04, "C15": 0.02, "N1": -1.35, "N2": -1.32, "N3": 0.36, "N4": -1.34, "H1": 0.09, "H2": 0.1, "H3": 0.1, "H4": 0.15, "H5": 0.1, "H6": 0.08, "H7": 0.07, "H8": 0.14, "H9": 0.11, "H10": 0.14, "H11": 0.06, "H12": 0.06, "H13": 0.11, "S1": -0.2, "S2": 1.2, "S3": -0.17}, "mean_basin_volumes_Å3": {"Ni": 13.2, "C": 9.9, "O": 16.4, "N": 12.7, "H": 5.9, "S": 25.9}}, "ground_state": {"method": "r²SCAN+rVV10", "program": "our DFT code", "energy_above_hull_meV_per_atom": 312, "magnetic_order": "none"}, "notes_on_the_results": {"notes": ["The basins leave out 2% of the cell, where the density is under 0.001 electrons per bohr³.", "The remaining notes are on the crystal's structure and ground state.", "Its volume ends 6% smaller than in the measured structure from which it began. The calculation leaves out thermal and zero-point expansion.", "In r²SCAN+rVV10, a gap as narrow as this crystal's is often half the real one, or less."]}, "run_times": {"this_property": ["Our DFT code, r²SCAN+rVV10 single point with Bader charges (75 atoms, 60 k-points): 68 s on 16 vCPUs (Intel Xeon)."]}}